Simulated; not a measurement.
{"formula": "Gd2YCuAl3Si2", "space_group": "Amm2", "property": "plasma frequency and Fermi velocity", "method": {"name": "r²SCAN", "program": "The DFT code and BoltzTraP2 26.3.1", "known_error": "In our tests on 28 metals, its plasma frequencies missed the measured ones by 13% in the median and were mostly too high, most of all in the magnets Fe and FeSn, at 1.7 and 2.6 times the measured."}, "notes": ["BoltzTraP2 interpolated the bands from 1794 irreducible k-points. The sums over the Fermi surface are at 300 K, without spin–orbit coupling. The plasma frequency is Drude's, unscreened. All electrons are taken to have one mean free path λ, which isn't calculated. Correlations that make electrons heavier are left out.", "These are the figures of the magnetic order that is given, and can change much with that order.", "The remaining notes are on the crystal's structure and ground state.", "r²SCAN can choose the wrong magnetic order in a metal."], "structure": {"cell": {"a": 4.195, "b": 11.995, "c": 6.936}, "sites": [["Gd", "4d", 0, 0.2032, 0], ["Y", "2a", 0, 0, 0.3907], ["Cu", "2a", 0, 0, 0.7942], ["Al", "2b", 0.5, 0, 0.0322], ["Al", "4e", 0.5, 0.1175, 0.6789], ["Si", "4e", 0.5, 0.1656, 0.297]], "relaxed_in": "r²SCAN", "starting_structure": "a calculated one from the Open Quantum Materials Database"}, "values": {"plasma_frequency_eV": 3.01, "rms_fermi_velocity_1e5_m_per_s": 4.09, "resistivity_times_mean_free_path_1e-16_ohm_m2": 23.5, "lowest_plasma_frequency_eV": 2.53, "highest_plasma_frequency_eV": 3.45, "resistivity_times_mean_free_path_along_best_axis_1e-16_ohm_m2": 18.3, "resistivity_times_mean_free_path_along_worst_axis_1e-16_ohm_m2": 31.8}, "ground_state": {"method": "r²SCAN", "program": "dft", "energy_above_hull_meV_per_atom": 22, "magnetic_order": "antiferromagnetic"}, "notes_on_the_results": {"notes": ["The plasma frequency is 3.45 eV along c, 2.98 along b and 2.53 along a, with a root mean square of 3.01. On their own k-mesh, these sums have 0.40 states per eV and atom at the Fermi level.", "The resistivity times λ is 18.3 × 10⁻¹⁶ Ω m² along c, 23.9 along b and 31.8 along a, with a harmonic mean of 23.5."]}, "run_times": {"this_property": ["r²SCAN single point with band energies, 12 runs (18 atoms, 240 k-points, spin-polarised): from 54 s (bands at 106 k-points) to 6.6 min (bands at 320 k-points) on 16 vCPUs (Intel Xeon), summing to 38 min.", "BoltzTraP2, band interpolation and Boltzmann transport, 5 runs (18 atoms, 10 bands): from 3 s (48 irreducible k-points) to 18 s (1,794 irreducible k-points) on 4 vCPUs, summing to 32 s.", "Together these used 10 vCPU-hours."]}}